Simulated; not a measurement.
{"formula": "MgNiRuGa", "space_group": "Pmmm", "property": "plasma frequency and Fermi velocity", "method": {"name": "r²SCAN", "program": "The DFT code and BoltzTraP2 26.3.1", "known_error": "In our tests on 28 metals, its plasma frequencies missed the measured ones by 13% in the median and were mostly too high, most of all in the magnets Fe and FeSn, at 1.7 and 2.6 times the measured."}, "notes": ["BoltzTraP2 interpolated the bands from 608 irreducible k-points. The sums over the Fermi surface are at 300 K, without spin–orbit coupling. The plasma frequency is Drude's, unscreened. All electrons are taken to have one mean free path λ, which isn't calculated. Correlations that make electrons heavier are left out."], "structure": {"cell": {"a": 3.163, "b": 4.053, "c": 4.158}, "sites": [["Mg", "1a", 0, 0, 0], ["Ni", "1f", 0.5, 0.5, 0], ["Ru", "1d", 0.5, 0, 0.5], ["Ga", "1g", 0, 0.5, 0.5]], "relaxed_in": "r²SCAN", "starting_structure": "a calculated one from the Alexandria database"}, "values": {"plasma_frequency_eV": 4.94, "rms_fermi_velocity_1e5_m_per_s": 6.0, "resistivity_times_mean_free_path_1e-16_ohm_m2": 12.5, "lowest_plasma_frequency_eV": 3.91, "highest_plasma_frequency_eV": 5.59, "resistivity_times_mean_free_path_along_best_axis_1e-16_ohm_m2": 10.0, "resistivity_times_mean_free_path_along_worst_axis_1e-16_ohm_m2": 18.8}, "ground_state": {"method": "r²SCAN", "program": "dft", "energy_above_hull_meV_per_atom": 30, "magnetic_order": "none"}, "notes_on_the_results": {"notes": ["The plasma frequency is 5.59 eV along b, 5.16 along c and 3.91 along a, with a root mean square of 4.94. On their own k-mesh, these sums have 0.34 states per eV and atom at the Fermi level.", "The resistivity times λ is 10.0 × 10⁻¹⁶ Ω m² along b, 11.5 along c and 18.8 along a, with a harmonic mean of 12.5."]}, "run_times": {"this_property": ["r²SCAN single point with band energies, 3 runs (4 atoms, 784 k-points): from 12 s (bands at 230 k-points) to 16 s (bands at 608 k-points) on 4 vCPUs (AMD EPYC), summing to 40 s.", "BoltzTraP2, band interpolation and Boltzmann transport, 2 runs (4 atoms, 5 bands): 8 s (608 irreducible k-points) and 9 s (230 irreducible k-points) on 4 vCPUs (AMD EPYC).", "Together these used 3.8 vCPU-minutes."]}}